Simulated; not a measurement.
{"formula": "Hf6Ni16Si7", "space_group": "Fm-3m", "property": "plasma frequency and Fermi velocity", "method": {"name": "r²SCAN", "program": "The DFT code and BoltzTraP2 26.3.1", "known_error": "In our tests on 28 metals, its plasma frequencies missed the measured ones by 13% in the median and were mostly too high, most of all in the magnets Fe and FeSn, at 1.7 and 2.6 times the measured."}, "notes": ["BoltzTraP2 interpolated the bands from 969 irreducible k-points. The sums over the Fermi surface are at 300 K, without spin–orbit coupling. The plasma frequency is Drude's, unscreened. All electrons are taken to have one mean free path λ, which isn't calculated. Correlations that make electrons heavier are left out."], "structure": {"cell": {"a": 11.322}, "sites": [["Hf", "24e", 0.294, 0, 0], ["Ni", "32f", 0.1182, 0.1182, 0.1182], ["Ni", "32f", 0.3313, 0.3313, 0.3313], ["Si", "4a", 0, 0, 0], ["Si", "24d", 0, 0.25, 0.25]], "relaxed_in": "r²SCAN", "starting_structure": "a calculated one from the Materials Project"}, "values": {"plasma_frequency_eV": 2.04, "rms_fermi_velocity_1e5_m_per_s": 2.01, "resistivity_times_mean_free_path_1e-16_ohm_m2": 26.5}, "ground_state": {"method": "r²SCAN", "program": "dft", "energy_above_hull_meV_per_atom": 0, "magnetic_order": "none"}, "notes_on_the_results": {"notes": ["On their own k-mesh, these sums have 0.49 states per eV and atom at the Fermi level."]}, "run_times": {"this_property": ["r²SCAN single point with band energies, 13 runs (29 atoms, 5×5×5 k-mesh): from 15 s (bands at 29 k-points) to 2.3 min (bands at 320 k-points) on 16 vCPUs (AMD EPYC), summing to 17 min.", "BoltzTraP2, band interpolation and Boltzmann transport, 6 runs (29 atoms, 12 bands): from 4 s (72 irreducible k-points) to 31 s (969 irreducible k-points) on 4 vCPUs (AMD EPYC), summing to 65 s.", "Together these used 4.6 vCPU-hours."]}}